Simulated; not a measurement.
{"formula": "TiCoP", "space_group": "Pnma", "property": "Seebeck coefficient against doping and temperature", "of": {"carriers": "holes"}, "method": {"name": "Boltzmann equation at a constant relaxation time, on r²SCAN's bands with spin–orbit coupling", "program": "The DFT code and BoltzTraP2 26.3.1", "known_error": "In our tests on six undoped semimetals at 300 K, it had the wrong sign in four, and missed the measured coefficients by 9 to 177 μV/K. In later tests with the DFT code on ScAs and WSi₂, whose bands overlap by over 1 eV, it had the right signs, and missed their small coefficients by up to 7 μV/K. Our only test on a doped crystal whose bands overlap by over 0.1 eV in r²SCAN was Cu₃SbSe₄, which is really a semiconductor, and there it missed measured coefficients by up to 340 μV/K."}, "notes": ["BoltzTraP2 interpolated the bands from 581 k-points that symmetry leaves distinct, and misses further points near the edges by about 2 meV.", "Each mass is that of one parabolic band with as many holes and the same conductivity or Seebeck coefficient. Those are of the holes alone, and count the undoped crystal's own among them.", "The values without an axis are for grains of all orientations side by side.", "While one sign of carrier conducts, the coefficient depends on how the relaxation time changes with energy, and not on its length. The second set of values has scattering in proportion to the density of states, which in doped crystals missed measurements by more, nearly always falling short, and sometimes had the wrong sign. Among undoped semimetals it had the measured sign in CoSi, NbP, NbAs, TaAs and ScAs, but on r²SCAN's bands not in Fe₂VAl.", "Doping only moves the Fermi level in the static crystal's bands, which is crude at 10²¹ per cm³. Phonon drag and polarons are left out, and whether the crystal can be so doped or so heated isn't calculated."], "caution": "Some of these results are doubtful; see the notes after them.", "structure": {"cell": {"a": 6, "b": 3.533, "c": 6.788}, "sites": [["Ti", "4c", 0.0234, 0.25, 0.179], ["Co", "4c", 0.1388, 0.25, 0.5626], ["P", "4c", 0.2678, 0.25, 0.8794]], "relaxed_in": "r²SCAN", "starting_structure": "a calculated one from the Materials Project"}, "values": {"net_doping_per_cm3": [1e+18, 1e+19, 1e+20, 1e+21], "seebeck_coefficient_microvolt_per_K": {"300 K": [4, 5, 13, 51], "600 K": [-7, -6, -2, 35], "900 K": [-9, -9, -6, 20]}, "seebeck_coefficient_with_scattering_by_density_of_states_microvolt_per_K": {"300 K": [-55, -55, -58, -46], "600 K": [-50, -51, -53, -61], "900 K": [-38, -38, -39, -48]}, "seebeck_coefficient_by_axis_microvolt_per_K": {"a": {"300 K": [49, 49, 51, 49], "600 K": [33, 33, 37, 52], "900 K": [11, 12, 14, 35]}, "b": {"300 K": [7, 8, 18, 64], "600 K": [-4, -4, 2, 47], "900 K": [-4, -4, -1, 29]}, "c": {"300 K": [-32, -31, -25, 35], "600 K": [-33, -33, -30, 6], "900 K": [-28, -28, -26, -3]}}, "conductivity_over_relaxation_time_1e18_per_ohm_m_s": {"300 K": [22, 22, 22, 29], "600 K": [30, 30, 30, 31], "900 K": [37, 37, 37, 37]}, "conductivity_over_relaxation_time_by_axis_1e18_per_ohm_m_s": {"a": {"300 K": [17, 17, 18, 27], "600 K": [19, 20, 20, 24], "900 K": [23, 23, 23, 25]}, "b": {"300 K": [26, 26, 26, 36], "600 K": [37, 37, 37, 41], "900 K": [48, 48, 48, 49]}, "c": {"300 K": [23, 23, 23, 23], "600 K": [32, 32, 32, 30], "900 K": [39, 39, 39, 37]}}, "undoped_seebeck_coefficient_microvolt_per_K": {"300 K": 4, "600 K": -7, "900 K": -9}, "undoped_seebeck_coefficient_with_scattering_by_density_of_states_microvolt_per_K": {"300 K": -55, "600 K": -50, "900 K": -38}, "undoped_seebeck_coefficient_by_axis_microvolt_per_K": {"a": {"300 K": 49, "600 K": 33, "900 K": 11}, "b": {"300 K": 6, "600 K": -4, "900 K": -4}, "c": {"300 K": -32, "600 K": -33, "900 K": -28}}, "undoped_conductivity_over_relaxation_time_1e18_per_ohm_m_s": {"300 K": 22, "600 K": 30, "900 K": 37}, "undoped_conductivity_over_relaxation_time_by_axis_1e18_per_ohm_m_s": {"a": {"300 K": 17, "600 K": 19, "900 K": 23}, "b": {"300 K": 26, "600 K": 37, "900 K": 48}, "c": {"300 K": 23, "600 K": 32, "900 K": 39}}, "undoped_carriers_of_each_sign_per_cm3": {"300 K": 2.8e+20, "600 K": 5.6e+20, "900 K": 9.9e+20}, "fermi_level_below_the_valence_band_top_eV": {"300 K": [0.07, 0.07, 0.08, 0.13], "600 K": [0.05, 0.05, 0.06, 0.1], "900 K": [0.03, 0.03, 0.04, 0.08]}, "conductivity_mass_in_electron_masses": {"300 K": [1.0, 1.0, 1.1, 1.4], "600 K": [1.7, 1.7, 1.7, 1.9], "900 K": [2.3, 2.3, 2.3, 2.4]}, "seebeck_mass_in_electron_masses": {"300 K": [3.2, 3.2, 3.4, 4.0], "600 K": [3.6, 3.6, 3.6, 3.7], "900 K": [3.6, 3.6, 3.6, 3.6]}, "highest_power_factor_over_relaxation_time_1e10_W_per_m_K2_s": {"300 K": 7.6, "600 K": 3.9, "900 K": 1.4}, "doping_at_that_power_factor_per_cm3": {"300 K": 1e+21, "600 K": 1e+21, "900 K": 1e+21}, "seebeck_coefficient_at_that_power_factor_microvolt_per_K": {"300 K": 51, "600 K": 35, "900 K": 20}, "overlap_of_these_bands_eV": 0.21}, "ground_state": {"method": "r²SCAN", "program": "dft", "energy_above_hull_meV_per_atom": 0, "magnetic_order": "none"}, "notes_on_the_results": {"notes": ["The undoped crystal's own electrons and holes change the coefficient by 10 μV/K or more up to 10²¹ per cm³ at 300 K, up to 10²¹ at 600 K and up to 10²¹ at 900 K, and the second set's often at heavier doping and lower temperature too. Those values, of which some even have their sign reversed, hang on the overlap, and on giving electrons and holes the same relaxation time. r²SCAN can close a real gap. HSE06 gives these bands no gap.", "The bands have an overlap of 0.21 eV, against an overlap of 0.22 eV without spin–orbit coupling. A narrow gap or an overlap can change much with the method, and these results with it.", "Within 0.3 eV of their top, the valence bands have maxima at a point near k = (0.32, 0, 0) (2 valleys), at Γ (one valley, 0.03 eV lower) and at a point near k = (0.27, 0.15, 0.25) (8 valleys, 0.10 eV lower). Here k is in the reciprocal axes of the conventional cell. Valleys with a barrier of under 15 meV between them count as one.", "If the real crystal has a gap, even HSE06 may leave it too narrow or closed, since the structure was relaxed without one, which can move the bonds that set it.", "The undoped values hang on the overlap, and the coefficient above all on the assumption that electrons and holes have the same relaxation time. At 300 K the two sets disagree even in its sign, so the bands alone don't settle it.", "The highest power factor is sought among the dopings of 10¹⁷ to 10²¹ per cm³ that give the coefficient the carriers' own sign, and leave the Fermi level within 0.5 eV of the overlap. At 300, 600 and 900 K it is still rising at one of those limits. At 300, 600 and 900 K its coefficient is under 100 μV/K in size, so the carriers' own conduction of heat would leave a poor thermoelectric."]}, "run_times": {"this_property": ["r²SCAN+SOC single point with band energies, 5 runs (12 atoms, 360 k-points): from 35 s (bands at 60 k-points) to 49 s (bands at 188 k-points) on 16 vCPUs (AMD EPYC), summing to 3.3 min.", "BoltzTraP2, band interpolation and Boltzmann transport (12 atoms, 15 bands, 581 irreducible k-points): 26 s on 4 vCPUs (Intel Xeon).", "BoltzTraP2, band interpolation and search for valleys (12 atoms, 15 bands, 581 irreducible k-points): 21 s on 4 vCPUs (Intel Xeon).", "Together these used 56 vCPU-minutes."]}}